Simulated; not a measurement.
{"formula": "Bi12CoO20", "space_group": "I23", "property": "infrared spectrum", "method": {"name": "r²SCAN+U (U = 2.3 eV on Co), from the harmonic vibrations at Γ and the Born charges, with those charges from Berry phases, and with the electronic permittivity in HSE06", "program": "dft", "known_error": "In our tests of r²SCAN on 200 measured infrared and Raman lines of 41 crystals, half of the frequencies were within 1.6% and nine in ten within 7%, soft ones worst, but no intensity was compared with a measurement; none of those tests was on a magnet."}, "notes": ["In our tests HSE06's electronic permittivity was 5% below the measured one in MnO, and 7 to 25% below PBEsol+U's in four oxides.", "By symmetry, the optical modes are 8A + 8E, seen in Raman spectra alone; and 24T, seen in both Raman and infrared spectra.", "Only a few kinds of bond are examined in naming a mode's motion, so it may also stretch others.", "The lines are at their harmonic, transverse frequencies. Stability away from Γ wasn't calculated. Intensities are areas, averaged over directions and for a mole of the formula as it's written. A relative one has the largest as 100, and is null where symmetry forbids the line. Only the main shares of the kinetic energy are given.", "The values leave out spin–orbit coupling.", "The remaining notes are on the crystal's structure and ground state.", "In our tests on oxides, the gap in r²SCAN with a U missed measured ones by 0.5 eV on average, and was about as often too wide as too narrow.", "r²SCAN+U can choose the wrong magnetic order, or give one to a crystal that really has none."], "caution": "Some of these results are doubtful; see the notes after them.", "values": {"infrared_active_lines": 24, "strongest_line_cm-1": 305, "its_intensity_km_per_mol": 5693, "total_intensity_km_per_mol": 34719, "highest_polar_longitudinal_frequency_cm-1": 639, "lines": [{"frequency_cm-1": 43, "symmetry": "T", "relative_intensity": 8, "raman_active": true, "kinetic_energy": "Bi 94%"}, {"frequency_cm-1": 50, "symmetry": "T", "relative_intensity": 7, "raman_active": true, "kinetic_energy": "Bi 92%"}, {"frequency_cm-1": 55, "symmetry": "T", "relative_intensity": 0, "raman_active": true, "kinetic_energy": "Bi 94%"}, {"frequency_cm-1": 64, "symmetry": "A", "relative_intensity": null, "raman_active": true, "kinetic_energy": "Bi 91%"}, {"frequency_cm-1": 66, "symmetry": "E", "relative_intensity": null, "raman_active": true, "kinetic_energy": "Bi 97%"}, {"frequency_cm-1": 85, "symmetry": "T", "relative_intensity": 4, "raman_active": true, "kinetic_energy": "Bi 91%"}, {"frequency_cm-1": 87, "symmetry": "E", "relative_intensity": null, "raman_active": true, "kinetic_energy": "Bi 94%"}, {"frequency_cm-1": 89, "symmetry": "A", "relative_intensity": null, "raman_active": true, "kinetic_energy": "Bi 81%, O 19%"}, {"frequency_cm-1": 95, "symmetry": "T", "relative_intensity": 51, "raman_active": true, "kinetic_energy": "Bi 71%, O 23%"}, {"frequency_cm-1": 101, "symmetry": "T", "relative_intensity": 19, "raman_active": true, "kinetic_energy": "Bi 63%, O 27%"}, {"frequency_cm-1": 111, "symmetry": "T", "relative_intensity": 1, "raman_active": true, "kinetic_energy": "Bi 90%"}, {"frequency_cm-1": 119, "symmetry": "T", "relative_intensity": 27, "raman_active": true, "kinetic_energy": "Bi 47%, O 33%, Co 21%"}, {"frequency_cm-1": 128, "symmetry": "T", "relative_intensity": 0, "raman_active": true, "kinetic_energy": "Bi 85%"}, {"frequency_cm-1": 129, "symmetry": "E", "relative_intensity": null, "raman_active": true, "kinetic_energy": "Bi 92%"}, {"frequency_cm-1": 145, "symmetry": "A", "relative_intensity": null, "raman_active": true, "kinetic_energy": "Bi 83%, O 17%"}, {"frequency_cm-1": 163, "symmetry": "T", "relative_intensity": 4, "raman_active": true, "kinetic_energy": "O 84%", "motion": "turns CoO₄ groups"}, {"frequency_cm-1": 164, "symmetry": "A", "relative_intensity": null, "raman_active": true, "kinetic_energy": "O 79%, Bi 21%"}, {"frequency_cm-1": 190, "symmetry": "T", "relative_intensity": 7, "raman_active": true, "kinetic_energy": "O 94%"}, {"frequency_cm-1": 206, "symmetry": "T", "relative_intensity": 4, "raman_active": true, "kinetic_energy": "O 81%, Bi 19%"}, {"frequency_cm-1": 221, "symmetry": "E", "relative_intensity": null, "raman_active": true, "kinetic_energy": "O 97%"}, {"frequency_cm-1": 227, "symmetry": "T", "relative_intensity": 96, "raman_active": true, "kinetic_energy": "O 89%"}, {"frequency_cm-1": 265, "symmetry": "T", "relative_intensity": 12, "raman_active": true, "kinetic_energy": "O 84%"}, {"frequency_cm-1": 274, "symmetry": "A", "relative_intensity": null, "raman_active": true, "kinetic_energy": "O 87%"}, {"frequency_cm-1": 287, "symmetry": "E", "relative_intensity": null, "raman_active": true, "kinetic_energy": "O 98%"}, {"frequency_cm-1": 292, "symmetry": "T", "relative_intensity": 31, "raman_active": true, "kinetic_energy": "O 89%"}, {"frequency_cm-1": 305, "symmetry": "T", "relative_intensity": 100, "raman_active": true, "kinetic_energy": "O 89%"}, {"frequency_cm-1": 327, "symmetry": "A", "relative_intensity": null, "raman_active": true, "kinetic_energy": "O 92%", "motion": "stretches Bi–O"}, {"frequency_cm-1": 356, "symmetry": "T", "relative_intensity": 8, "raman_active": true, "kinetic_energy": "O 95%", "motion": "stretches Bi–O"}, {"frequency_cm-1": 359, "symmetry": "E", "relative_intensity": null, "raman_active": true, "kinetic_energy": "O 95%", "motion": "stretches Bi–O"}, {"frequency_cm-1": 372, "symmetry": "T", "relative_intensity": 0, "raman_active": true, "kinetic_energy": "O 94%", "motion": "stretches Bi–O"}, {"frequency_cm-1": 453, "symmetry": "E", "relative_intensity": null, "raman_active": true, "kinetic_energy": "O 98%", "motion": "stretches Bi–O"}, {"frequency_cm-1": 457, "symmetry": "T", "relative_intensity": 91, "raman_active": true, "kinetic_energy": "O 97%", "motion": "stretches Bi–O"}, {"frequency_cm-1": 485, "symmetry": "T", "relative_intensity": 3, "raman_active": true, "kinetic_energy": "O 95%", "motion": "stretches Bi–O"}, {"frequency_cm-1": 525, "symmetry": "T", "relative_intensity": 78, "raman_active": true, "kinetic_energy": "O 97%", "motion": "stretches Bi–O"}, {"frequency_cm-1": 554, "symmetry": "A", "relative_intensity": null, "raman_active": true, "kinetic_energy": "O 97%", "motion": "stretches Bi–O"}, {"frequency_cm-1": 554, "symmetry": "T", "relative_intensity": 3, "raman_active": true, "kinetic_energy": "O 87%", "motion": "stretches Bi–O"}, {"frequency_cm-1": 581, "symmetry": "T", "relative_intensity": 51, "raman_active": true, "kinetic_energy": "O 92%", "motion": "stretches Bi–O"}, {"frequency_cm-1": 627, "symmetry": "E", "relative_intensity": null, "raman_active": true, "kinetic_energy": "O 97%", "motion": "stretches Bi–O"}, {"frequency_cm-1": 630, "symmetry": "T", "relative_intensity": 3, "raman_active": true, "kinetic_energy": "O 89%", "motion": "stretches Bi–O"}, {"frequency_cm-1": 647, "symmetry": "A", "relative_intensity": null, "raman_active": true, "kinetic_energy": "O 100%", "motion": "stretches Co–O symmetrically"}]}, "structure": {"cell": {"a": 10.189}, "sites": [["Bi", "24f", 0.0164, 0.1765, 0.6817], ["Co", "2a", 0, 0, 0], ["O", "8c", 0.1023, 0.1023, 0.1023], ["O", "8c", 0.3043, 0.3043, 0.3043], ["O", "24f", 0.012, 0.3671, 0.2519]], "relaxed_in": "r²SCAN+U (U = 2.3 eV on Co)", "starting_structure": "a calculated one from the Materials Project"}, "ground_state": {"method": "r²SCAN+U", "program": "dft", "energy_above_hull_meV_per_atom": 14, "magnetic_order": "ferromagnetic", "kind_of_order_is_decided_in_this_method": false}, "notes_on_the_results": {"notes": ["The second strongest line, at 227 cm⁻¹, is 96% as strong as the strongest, so a small error could make them change places.", "The Born charges, as means over directions and each element's atoms, are 4.34 for Bi, 2.74 for Co and −2.74 for O. A line's dipole needn't follow from the mean Born charges, since their principal values run from 3.30 to 5.42 for Bi and from −4.10 to −1.32 for O. A flat surface's strongest phonon polariton, at which the permittivity is −1, lies at 614 cm⁻¹, and most of its motion is that of lines of higher frequency than the one at 305 cm⁻¹.", "The remaining notes are on the crystal's structure and ground state.", "The magnetic order is undecided, since the lowest states are too close to rank with confidence. The spins lie 8.8 Å or more apart and hardly couple, so they would be paramagnetic at all but the lowest temperatures.", "The gap depends on the order: in r²SCAN+U and on the same k-points, another state, with opposed spins and no net moment, has a gap that is 0.12 eV wider."]}, "run_times": {"this_property": ["r²SCAN+U finite-difference Γ-point phonons with their ground state (33 atoms, 4×4×4 k-mesh, spin-polarised): 12 min on 16 vCPUs (AMD EPYC).", "r²SCAN+U single point with Berry-phase polarisation, 18 runs (33 atoms, 5×5×5 k-mesh, spin-polarised): 66 s to 5.6 min each on 16 vCPUs, summing to 51 min.", "HSE06 single point (33 atoms, 3×3×3 k-mesh, spin-polarised): 3.8 min on 16 vCPUs (Intel Xeon).", "HSE06 DFPT permittivity and Born charges with their ground state (33 atoms, 3×3×3 k-mesh, further k-points of its own for the field's response, spin-polarised): 21 min on 32 vCPUs (Intel Xeon).", "Together these used 29 vCPU-hours."]}}